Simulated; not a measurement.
{"formula": "NiPt", "space_group": "P2/m", "property": "orbital make-up of the electronic states", "method": {"name": "r²SCAN, with Löwdin's projections of the states", "program": "our DFT code", "known_error": "In our tests on 61 crystals, our DFT code and VASP agreed within 0.05 eV on a centre and 1 point on a share nine times in ten, but another choice of orbitals often changes a share by 10 to 60% of itself, and typically moves a centre by 0.1 eV, or by 0.3 for an early metal's d and 0.7 for a metal's p."}, "notes": ["Our DFT code projects the states on free atoms' orbitals, made orthogonal by Löwdin's method, and our own script averages over energy, so counts and shares are approximate.", "A shell's centre is the mean energy of the middle 80% of its filled states, over all its element's atoms, and its marks are the means around their 10% and 90% points. Its count includes its share of the bonds, so a formally empty shell has one too.", "Energies are from the Fermi level, and states are counted down to −12 eV. A shell may have gaps between its marks, so its centre is a mean and needn't be a level. Weight in a distant band can pull a mark far out, and the centre too.", "Densities of states are of both spins, and are converged to about 5%, except beside narrow peaks and in dips. Those at the Fermi level are averaged over about 0.1 eV, so beside a steep edge they take in its tail.", "The rest of the states lies in shells that aren't named, such as most elements' outer s, or in no orbital, as between the atoms. Most metals' empty p shells aren't projected on, so their neighbours' counts and shares take in part of that weight.", "These states are calculated without spin–orbit coupling, which would split Pt 5d.", "The remaining notes are on the crystal's structure and ground state.", "r²SCAN can give a metal moments that are too large, or that the real one lacks, and can choose the wrong order."], "caution": "The crystal's structure or ground state is in some doubt; see the notes after the results.", "values": {"filled_shells": {"Ni 3d": {"electrons_per_atom": 8.7, "centre_eV": -2.36, "lower_mark_eV": -4.5, "upper_mark_eV": -0.9}, "Pt 5d": {"electrons_per_atom": 9.0, "centre_eV": -3.74, "lower_mark_eV": -6.2, "upper_mark_eV": -1.0}}, "states_at_the_fermi_level_per_eV_per_atom": 0.58, "mean_states_per_eV_per_atom_in_ranges_from_the_fermi_level": {"−1.5 to 0 eV": 1.34, "−0.3 to 0 eV": 0.58, "0 to 0.3 eV": 0.74, "0 to 1.5 eV": 0.64}, "shares_at_the_fermi_level_percent": {"Ni 3d": 44, "Pt 5d": 43, "the rest": 13}, "states_at_the_fermi_level_per_eV_per_atom_of_its_element": {"Ni 3d": 0.51, "Pt 5d": 0.49}}, "structure": {"cell": {"a": 4.618, "b": 5.378, "c": 6.446, "beta": 90.69}, "sites": [["Ni", "1a", 0, 0, 0], ["Ni", "1b", 0, 0.5, 0], ["Ni", "2j", 0.5, 0.2332, 0], ["Ni", "2m", 0.3307, 0, 0.6777], ["Pt", "2n", 0.3316, 0.5, 0.6865], ["Pt", "4o", 0.1705, 0.2446, 0.3189]], "relaxed_in": "r²SCAN", "starting_structure": "a calculated one from the Alexandria database"}, "ground_state": {"method": "r²SCAN", "program": "our DFT code", "energy_above_hull_meV_per_atom": 30, "magnetic_order": "antiferromagnetic"}, "notes_on_the_results": {"notes": ["Within 1.5 eV of the Fermi level the density of states, per eV and atom and averaged over about 0.1 eV, is highest (2.09) at the lower end of that range. Within 1.5 eV of the Fermi level it is lowest (0.27) at the upper end of that range.", "The remaining notes are on the crystal's structure and ground state.", "The crystal lies 30 meV per atom above another structure of this formula, one from the Materials Project in space group P4/mmm."]}, "run_times": {"this_property": ["Our DFT code, r²SCAN single point with density of states (24 atoms, 168 k-points, 840-point k-mesh for the density of states, spin-polarised): 10 min on 16 vCPUs (AMD EPYC)."]}}